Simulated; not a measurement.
{"material": "Si/Si₀.₈₄₃₇₅Ge₀.₁₅₆₂₅ on Ge(001)", "family": "junctions of silicon, germanium and tin", "design": {"substrate": "Ge", "face": "001", "first": "Si", "second": "Si0.84375Ge0.15625"}, "junction": "Si/Si₀.₈₄₃₇₅Ge₀.₁₅₆₂₅ on Ge(001)", "substrate": "Ge", "face": "001", "method": "VASP. Each layer is strained to the substrate's lattice and relaxed in r²SCAN+rVV10. Its band edges are HSE06's, plus the shift that spin–orbit coupling gives the valence edge in r²SCAN. A superlattice of the two, relaxed in r²SCAN, lines them up. An alloy's conduction edge is the centre of its lowest unfolded valley. Its valence edge comes from the centre of its cell's three top levels, split again by the standard three-band formula, with its parents' calculated splitting under this strain and the cell's own strength of spin–orbit coupling.", "check_against_measurements": {"summary": "Against 19 measured junctions on (001), the barrier for holes missed by 0.10 eV on average, which passed narrowly. Most were measured by only one laboratory each, 17 have pure silicon as one side, and only three differ in tin, by up to 10%. The four barriers for electrons all join silicon to alloys with at most 35% germanium, so those in germanium-rich or tin alloys are unchecked, as are junctions of germanium with its tin alloys, the (110) face and the gaps.", "properties": {"barrier for holes": {"bar": "met", "least_change_taken_as_resolved": "0.2 eV"}, "barrier for electrons": {"bar": "missed, with only four measured junctions against the six needed, though those were 0.05 eV off on average", "least_change_taken_as_resolved": "0.2 eV"}}}, "limits": "The atoms are at rest and the interfaces abrupt. Each layer is taken as coherent and uniform, whether or not it could be grown so. This method's gaps are mostly too small, by up to about 0.3 eV in cubic III–V compounds, 0.5 in cubic II–VI ones and 0.9 in ZnO, so it can close a narrow gap that is really open. Against the centre of the top levels in cells of 256 atoms, in r²SCAN without spin–orbit coupling, an alloy's valence edge was mostly within 0.04 eV, but up to 0.12 too low in alloys of very unlike anions, whose highest, partly localised level lay up to 0.18 above it. The small cell also mixes the valleys, so the conduction edge can lie 0.3 eV above the cell's lowest level, and is then uncertain by about 0.1.", "definition": "A barrier is the step in energy that a carrier meets in passing from the first layer into the second, as the mean of the superlattice's two interfaces. For electrons it is the second layer's conduction edge less the first's, and for holes the first layer's valence edge less the second's.", "barriers_eV": {"HSE06": {"electrons": 0.124, "holes": -0.08}, "HSE06 with spin–orbit coupling": {"electrons": 0.124, "holes": -0.082}}, "alignment_as_calculated": "of type II, with electrons in the first layer and holes in the second, whose edges lie 0.39 eV apart, though its smaller barrier is near enough to zero for the method's error to change the type", "first_layer": {"material": "Si", "cell": "four atoms", "unstrained_a_by_Vegards_law_A": 5.432, "mean_strain_in_plane_percent": 4.01, "strain_along_growth_axis_percent": -3.08, "mean_tensile_stress_in_plane_GPa": 6.6, "mean_bond_lengths_A": {"Si–Si": 2.392}, "band_gap_eV": {"HSE06": 0.469, "HSE06 with spin–orbit coupling": 0.469}, "HSE06_valleys_above_conduction_edge_eV": {"Δ": [0.65, 0.65, -0.0], "X": [0.78, 0.78, 0.22], "L": [1.11, 1.11, 1.11, 1.11], "Γ": [2.34]}, "r2SCAN_splitting_of_top_two_valence_bands_eV": 0.465, "structure_before_relaxing": {"cell_A": [[3.995, 0.0, 0.0], [0.0, 3.995, 0.0], [0.0, 0.0, 5.235]], "symbols": ["Si", "Si", "Si", "Si"], "positions_A": [[0.0, 0.0, 0.654], [1.998, 0.0, 1.963], [1.998, 1.998, 3.272], [0.0, 1.998, 4.58]]}, "structure_after_relaxing": {"cell_A": [[3.995, 0.0, 0.0], [0.0, 3.995, 0.0], [0.0, 0.0, 5.265]], "symbols": ["Si", "Si", "Si", "Si"], "positions_A": [[-0.0, 0.0, 0.658], [1.998, -0.0, 1.974], [1.998, 1.998, 3.29], [0.0, 1.998, 4.607]]}}, "second_layer": {"material": "Si0.84375Ge0.15625", "cell": "one special quasirandom structure of 32 atoms", "unstrained_a_by_Vegards_law_A": 5.466, "mean_strain_in_plane_percent": 3.37, "strain_along_growth_axis_percent": -2.73, "mean_tensile_stress_in_plane_GPa": 5.5, "mean_bond_lengths_A": {"Ge–Ge": 2.47, "Si–Ge": 2.423, "Si–Si": 2.388}, "band_gap_eV": {"HSE06": 0.514, "HSE06 with spin–orbit coupling": 0.51}, "HSE06_valleys_above_conduction_edge_eV": {"Δ": [0.56, 0.55, 0.0], "X": [0.63, 0.63, 0.18], "L": [0.92, 0.93, 0.93, 0.93], "Γ": [2.27]}, "splitting_of_top_two_valence_bands_from_its_parents_under_this_strain_eV": 0.402, "small_cells_own_highest_level_above_the_valence_edge_eV": -0.009, "structure_before_relaxing": {"cell_A": [[7.99, 0.0, 0.0], [0.0, 7.99, 0.0], [0.0, 0.0, 10.597]], "symbols": ["Si", "Si", "Si", "Si", "Si", "Si", "Si", "Si", "Si", "Si", "Si", "Ge", "Si", "Si", "Si", "Ge", "Ge", "Si", "Si", "Si", "Si", "Si", "Si", "Si", "Si", "Ge", "Si", "Si", "Si", "Si", "Si", "Ge"], "positions_A": [[0.0, 0.0, 0.662], [1.998, 0.0, 1.987], [1.998, 1.998, 3.312], [0.0, 1.998, 4.636], [0.0, 0.0, 5.961], [1.998, 0.0, 7.285], [1.998, 1.998, 8.61], [0.0, 1.998, 9.935], [0.0, 3.995, 0.662], [1.998, 3.995, 1.987], [1.998, 5.993, 3.312], [0.0, 5.993, 4.636], [0.0, 3.995, 5.961], [1.998, 3.995, 7.285], [1.998, 5.993, 8.61], [0.0, 5.993, 9.935], [3.995, 0.0, 0.662], [5.993, 0.0, 1.987], [5.993, 1.998, 3.312], [3.995, 1.998, 4.636], [3.995, 0.0, 5.961], [5.993, 0.0, 7.285], [5.993, 1.998, 8.61], [3.995, 1.998, 9.935], [3.995, 3.995, 0.662], [5.993, 3.995, 1.987], [5.993, 5.993, 3.312], [3.995, 5.993, 4.636], [3.995, 3.995, 5.961], [5.993, 3.995, 7.285], [5.993, 5.993, 8.61], [3.995, 5.993, 9.935]]}, "structure_after_relaxing": {"cell_A": [[7.99, 0.0, 0.0], [0.0, 7.99, 0.0], [0.0, 0.0, 10.633]], "symbols": ["Si", "Si", "Si", "Si", "Si", "Si", "Si", "Si", "Si", "Si", "Si", "Ge", "Si", "Si", "Si", "Ge", "Ge", "Si", "Si", "Si", "Si", "Si", "Si", "Si", "Si", "Ge", "Si", "Si", "Si", "Si", "Si", "Ge"], "positions_A": [[0.001, 0.026, 0.687], [1.976, 0.011, 2.02], [1.994, 1.999, 3.339], [0.003, 1.997, 4.665], [0.003, 0.029, 6.003], [2.001, 0.011, 7.306], [1.998, 1.999, 8.635], [0.004, 1.995, 9.966], [0.025, 3.97, 0.665], [2.001, 3.983, 1.998], [2.019, 5.99, 3.306], [0.003, 5.994, 4.662], [-0.0, 3.967, 5.996], [1.997, 3.985, 7.298], [1.993, 5.993, 8.587], [0.004, 5.996, 9.964], [3.995, 0.03, 0.68], [6.014, 0.011, 2.021], [5.996, 1.975, 3.36], [3.992, 1.993, 4.658], [3.992, 0.004, 5.982], [5.989, 0.011, 7.307], [5.993, 2.003, 8.641], [3.991, 2.02, 9.943], [3.97, 3.965, 0.657], [5.989, 3.983, 1.998], [5.972, 6.014, 3.327], [3.992, 5.997, 4.654], [3.996, 3.992, 5.974], [5.993, 3.985, 7.3], [5.997, 5.989, 8.594], [3.991, 5.969, 9.939]]}}, "superlattice_before_relaxing": {"cell_A": [[7.99, 0.0, 0.0], [0.0, 7.99, 0.0], [0.0, 0.0, 31.744]], "symbols": ["Si", "Si", "Si", "Si", "Si", "Si", "Si", "Si", "Si", "Si", "Si", "Si", "Si", "Si", "Si", "Si", "Si", "Si", "Si", "Si", "Si", "Si", "Si", "Si", "Si", "Si", "Si", "Si", "Si", "Si", "Si", "Si", "Si", "Si", "Si", "Si", "Si", "Si", "Si", "Si", "Si", "Si", "Si", "Si", "Si", "Si", "Si", "Si", "Si", "Si", "Si", "Si", "Si", "Si", "Si", "Si", "Si", "Si", "Si", "Ge", "Si", "Si", "Si", "Ge", "Ge", "Si", "Si", "Si", "Si", "Si", "Si", "Si", "Si", "Ge", "Si", "Si", "Si", "Si", "Si", "Ge", "Si", "Si", "Si", "Si", "Si", "Si", "Si", "Ge", "Ge", "Si", "Si", "Si", "Si", "Ge", "Si", "Si"], "positions_A": [[7.99, 7.99, 0.658], [1.998, 7.99, 1.974], [1.998, 1.998, 3.29], [7.99, 1.998, 4.607], [7.99, 7.99, 5.923], [1.998, 7.99, 7.239], [1.998, 1.998, 8.555], [7.99, 1.998, 9.871], [7.99, 7.99, 11.187], [1.998, 7.99, 12.504], [1.998, 1.998, 13.82], [7.99, 1.998, 15.136], [7.99, 3.995, 0.658], [1.998, 3.995, 1.974], [1.998, 5.993, 3.29], [7.99, 5.993, 4.607], [7.99, 3.995, 5.923], [1.998, 3.995, 7.239], [1.998, 5.993, 8.555], [7.99, 5.993, 9.871], [7.99, 3.995, 11.187], [1.998, 3.995, 12.504], [1.998, 5.993, 13.82], [7.99, 5.993, 15.136], [3.995, 7.99, 0.658], [5.993, 7.99, 1.974], [5.993, 1.998, 3.29], [3.995, 1.998, 4.607], [3.995, 7.99, 5.923], [5.993, 7.99, 7.239], [5.993, 1.998, 8.555], [3.995, 1.998, 9.871], [3.995, 7.99, 11.187], [5.993, 7.99, 12.504], [5.993, 1.998, 13.82], [3.995, 1.998, 15.136], [3.995, 3.995, 0.658], [5.993, 3.995, 1.974], [5.993, 5.993, 3.29], [3.995, 5.993, 4.607], [3.995, 3.995, 5.923], [5.993, 3.995, 7.239], [5.993, 5.993, 8.555], [3.995, 5.993, 9.871], [3.995, 3.995, 11.187], [5.993, 3.995, 12.504], [5.993, 5.993, 13.82], [3.995, 5.993, 15.136], [0.001, 0.026, 16.481], [1.976, 0.011, 17.814], [1.994, 1.999, 19.133], [0.003, 1.997, 20.459], [0.003, 0.029, 21.797], [2.001, 0.011, 23.1], [1.998, 1.999, 24.429], [0.004, 1.995, 25.76], [0.025, 3.97, 16.459], [2.001, 3.983, 17.792], [2.019, 5.99, 19.1], [0.003, 5.994, 20.456], [7.99, 3.967, 21.79], [1.997, 3.985, 23.092], [1.993, 5.993, 24.381], [0.004, 5.996, 25.758], [3.995, 0.03, 16.474], [6.014, 0.011, 17.815], [5.996, 1.975, 19.154], [3.992, 1.993, 20.452], [3.992, 0.004, 21.776], [5.989, 0.011, 23.101], [5.993, 2.003, 24.435], [3.991, 2.02, 25.737], [3.97, 3.965, 16.451], [5.989, 3.983, 17.792], [5.972, 6.014, 19.121], [3.992, 5.997, 20.448], [3.996, 3.992, 21.768], [5.993, 3.985, 23.094], [5.997, 5.989, 24.388], [3.991, 5.969, 25.733], [0.001, 0.026, 27.114], [1.976, 0.011, 28.447], [1.994, 1.999, 29.767], [0.003, 1.997, 31.092], [0.025, 3.97, 27.092], [2.001, 3.983, 28.425], [2.019, 5.99, 29.733], [0.003, 5.994, 31.089], [3.995, 0.03, 27.107], [6.014, 0.011, 28.448], [5.996, 1.975, 29.787], [3.992, 1.993, 31.085], [3.97, 3.965, 27.084], [5.989, 3.983, 28.425], [5.972, 6.014, 29.754], [3.992, 5.997, 31.082]]}, "superlattice_after_relaxing": {"cell_A": [[7.99, 0.0, 0.0], [0.0, 7.99, 0.0], [0.0, 0.0, 31.744]], "symbols": ["Si", "Si", "Si", "Si", "Si", "Si", "Si", "Si", "Si", "Si", "Si", "Si", "Si", "Si", "Si", "Si", "Si", "Si", "Si", "Si", "Si", "Si", "Si", "Si", "Si", "Si", "Si", "Si", "Si", "Si", "Si", "Si", "Si", "Si", "Si", "Si", "Si", "Si", "Si", "Si", "Si", "Si", "Si", "Si", "Si", "Si", "Si", "Si", "Si", "Si", "Si", "Si", "Si", "Si", "Si", "Si", "Si", "Si", "Si", "Ge", "Si", "Si", "Si", "Ge", "Ge", "Si", "Si", "Si", "Si", "Si", "Si", "Si", "Si", "Ge", "Si", "Si", "Si", "Si", "Si", "Ge", "Si", "Si", "Si", "Si", "Si", "Si", "Si", "Ge", "Ge", "Si", "Si", "Si", "Si", "Ge", "Si", "Si"], "positions_A": [[7.996, 8.013, 0.684], [2.002, 7.992, 1.99], [2.005, 1.999, 3.303], [7.99, 1.998, 4.609], [7.99, 7.99, 5.925], [1.998, 7.99, 7.243], [1.998, 1.997, 8.559], [7.989, 1.996, 9.872], [7.988, 7.99, 11.189], [1.996, 7.99, 12.5], [1.991, 1.997, 13.812], [7.995, 1.995, 15.147], [7.99, 3.971, 0.685], [2.004, 3.992, 1.981], [1.999, 5.991, 3.297], [7.99, 5.992, 4.61], [7.99, 3.995, 5.927], [1.997, 3.996, 7.244], [1.998, 5.994, 8.559], [7.989, 5.994, 9.871], [7.99, 3.996, 11.181], [1.991, 3.996, 12.5], [1.993, 5.994, 13.815], [7.995, 5.996, 15.146], [3.989, 7.988, 0.66], [5.988, 7.993, 1.979], [5.986, 1.997, 3.299], [3.996, 1.998, 4.621], [3.995, 7.989, 5.929], [5.993, 7.99, 7.242], [5.992, 1.997, 8.557], [3.996, 1.998, 9.875], [3.997, 7.99, 11.191], [5.994, 7.99, 12.511], [5.999, 2.003, 13.822], [3.99, 2.02, 15.112], [3.995, 3.997, 0.65], [5.986, 3.992, 1.981], [5.992, 5.993, 3.293], [3.996, 5.992, 4.613], [3.996, 3.997, 5.931], [5.993, 3.996, 7.244], [5.993, 5.993, 8.558], [3.996, 5.993, 9.875], [3.996, 3.995, 11.192], [6.0, 3.996, 12.502], [5.997, 5.988, 13.825], [3.99, 5.971, 15.122], [0.001, -0.001, 16.476], [1.978, 0.003, 17.81], [1.995, 2.0, 19.121], [0.003, 1.997, 20.449], [0.003, 0.031, 21.792], [2.001, 0.012, 23.095], [1.998, 1.998, 24.426], [0.004, 1.995, 25.756], [0.026, 3.997, 16.453], [2.002, 3.993, 17.788], [2.02, 5.991, 19.106], [0.003, 5.993, 20.456], [7.99, 3.965, 21.785], [1.997, 3.984, 23.088], [1.993, 5.993, 24.376], [0.004, 5.996, 25.754], [3.994, 0.005, 16.463], [6.013, 0.003, 17.811], [5.995, 1.976, 19.141], [3.992, 1.994, 20.443], [3.992, 0.007, 21.771], [5.989, 0.012, 23.096], [5.992, 2.002, 24.432], [3.991, 2.019, 25.734], [3.968, 3.991, 16.44], [5.988, 3.992, 17.787], [5.97, 6.014, 19.125], [3.992, 5.998, 20.451], [3.996, 3.989, 21.764], [5.994, 3.984, 23.089], [5.997, 5.989, 24.383], [3.991, 5.969, 25.73], [0.001, 0.027, 27.11], [1.975, 0.011, 28.445], [1.993, 2.0, 29.767], [0.004, 1.998, 31.099], [0.025, 3.969, 27.088], [2.0, 3.982, 28.421], [2.018, 5.989, 29.728], [0.005, 5.991, 31.085], [3.995, 0.031, 27.106], [6.016, 0.012, 28.447], [5.997, 1.975, 29.791], [3.991, 1.992, 31.086], [3.97, 3.964, 27.082], [5.99, 3.982, 28.424], [5.973, 6.014, 29.75], [3.991, 5.997, 31.071]]}, "run_times": ["r²SCAN+rVV10 relaxation of a strained layer in VASP, 2 runs (4 to 32 atoms): 81 to 645 s each on 16 vCPUs (AMD EPYC, Intel Xeon).", "r²SCAN and HSE06 levels of a strained layer in VASP, 2 runs (4 to 32 atoms): 28 to 730 s each on 16 vCPUs (AMD EPYC, Intel Xeon).", "r²SCAN levels of a strained layer, without and with spin–orbit coupling, in VASP, 2 runs (4 to 32 atoms): 25 to 420 s each on 16 vCPUs (AMD EPYC).", "r²SCAN relaxation of the superlattice in VASP (96 atoms): 449 s on 60 vCPUs (Intel Xeon)."]}